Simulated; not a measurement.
{"property": "capture of carriers at a defect's level", "host": "4H-SiC", "formula": "SiC", "space_group": "P6_3mc", "defect": "Ge on a site of Si next to S on a site of C", "symbol": "Ge_Si–S_C", "level": "(+2/+1)", "lies_on": "the hexagonal site of C and the hexagonal site of Si", "series": ["Capture at the levels of Ge_Si–S_C in 4H-SiC", "Capture at the (+2/+1) level of Ge_Si in 4H-SiC, alone and with a neighbouring defect", "Capture at the (+2/+1) level of S_C in 4H-SiC, alone and with a neighbouring defect"], "method": "Every value is calculated by DFT, and not measured, in our plane-wave PAW DFT code. Each is under its method's name: the screened hybrid HSE06; DD-r²SCAN, which is r²SCAN with a share of 1/ε∞ = 0.151 of unscreened exact exchange; the middle-range hybrid HISS; or plain r²SCAN, whose gap is too narrow. The cell has 160 sites, on r²SCAN's lattice, with a shifted 2×2×2 k-mesh and smooth cutoffs centred on 390 eV (HSE06, DD-r²SCAN, HISS and r²SCAN). Each charge's start came from a search of many sites, shapes and spins in r²SCAN and HSE06, on an earlier build. HSE06 relaxed those starts. To find two states that a downhill path joins, one charge's structure is then given the other charge and relaxed. Each method relaxed both states at those spins, and followed each along the line through the minima, with closed shells kept unpolarised. Lower electronic states were searched for at both minima's structures, and not at the other points. The points take a looser SCF tolerance than the default, which moved a test's energy by under 0.2 meV. Where the carrier leaves its orbital on the defect, the difference of the two curves is extended as a straight line. Levels have Kumagai and Oba's correction (Phys. Rev. B 89, 195205), and count from that method's own band edges. The ions beyond the cell are added, as a second vibration that a point charge displaces, to the relaxation energies, Huang–Rhys factors, light, barriers and cross-sections. Cross-sections follow Alkauskas, Yan and Van de Walle (Phys. Rev. B 90, 075202), on each method's anharmonic curves. All take HSE06's electron–phonon coupling with the bands within 26 meV of the edge, uncorrected for the cell's charge, and a point charge's Sommerfeld factor at HSE06's harmonic mean mass. That analysis is by our own code. There is no spin–orbit coupling, dispersion term, vibrational entropy or narrowing of the gap by vibrations.", "lab_check": {"result": "This kind missed most of the marks that were set before it was compared with measurements. Only its levels passed. The figures are HSE06's, mostly for Si, Ge and GaN, and no gate oxide or silicon nitride was checked.", "levels": "Passed in HSE06 and DD-r²SCAN, and missed in the other two. 55 of 57 were found, and missed by 0.13 eV on average (10% of the gap), and by up to 0.67. DD-r²SCAN's missed by 0.13, HISS's by 0.18 and r²SCAN's by 0.28. Differences within a host missed by 0.14 eV, which is 90% of their mean size, though those over 0.2 eV had the right sign in 93% of pairs. The only three in oxides (Ga₂O₃ and ZnO) were all about 0.4 eV too shallow (34 to 71% of their depth). HSE06's gaps of GaN and AlN are 8% too narrow, and the other hybrids' 5 to 16% too wide. Oxides' gaps may be further off.", "relaxation_energies": "Missed. 20 were too large by 0.17 eV on average (53% of the measured mean), as an offset and not a factor, and the other hybrids' were larger still. In GaN about 0.07 eV of that comes from how the measured ones are defined. Changes within a host were good to 28%, and those over 0.1 eV had the right sign in 96% of pairs. Ten phonon energies were 37% too low, largely as they leave out the ions beyond the cell.", "light": "Missed. All 16 energies were too low, by 0.45 eV on average (17%; DD-r²SCAN's missed by 12% and HISS's by 11%) and by up to 1.3 in ZnO, though changes over 0.2 eV within a host all had the right sign. Ten widths in GaN were within 11% on average, but their order was unreliable.", "cross_sections": "Missed badly. 30 of 44 got a value. The 16 that release under three times their relaxation energy were off by a median factor of 10, and by up to 10⁵. The other 14 were off by a median factor of about 6,000, and by up to 10¹⁰ or more, nearly all too low, as were all 7 at attractive centres.", "barriers": "Missed. The cross-sections' own had a value for only 11, which missed by 0.02 eV on average, or as much as their size. Of the 16 classical barriers on the curves, 8 were under 0.1 eV, and the rest were 0.12 to 2.3 eV. So a high barrier or a small cross-section here doesn't show that the real capture is slow."}, "known_error": "A random sample, of 69 levels of 25 defects, was repeated in HSE06 in a cell about twice as large, at one k-point. In gaps over 2 eV the levels moved by 0.3% of the gap on average, the relaxation energies by 1.5% of their mean and the barriers by 5% of theirs. In narrower gaps those were 1.3%, 7% and 27%, the last mostly in a few cases. Cross-sections typically moved under twofold, but at worst by over 10⁵ (in Ge). By the later, fuller set of those repeats, about one in nine distances between the minima, and one in seven Huang–Rhys factors, moved by 10% or more. Searching 26 crossings in all coordinates changed their barriers by about 20% of their mean, and lowered 5 by over 0.1 eV. In a small cell, VASP's HSE06 repeated 172 sums of the two relaxation energies to 0.3% of their mean in the wider gaps, and to 0.5% in the narrower. In one more it ended in another electronic state, and was 55% higher. A barrier that rests on an extended curve is rough. Searching 61 defects again, with three times the random moves, found a lower state at 7 of their 183 stable charges (4%).", "definitions": "Q is the mass-weighted distance along the straight line from the higher charge's minimum (x = 0) to the lower's (x = 1). A charge's relaxation energy is its energy at the other's structure above its own minimum. Its phonon energy is from the cell's curvature along Q about that minimum, and its Huang–Rhys factor counts the phonons in its relaxation. A barrier on the curves is the least classical energy at which the two states meet, with the carrier at its band's edge. Tunnelling or a crossing off the line can make a real activation energy far lower, and a repulsive centre's field adds to it. Marcus's is (released − λ)²/4λ, for the mean relaxation energy λ, where the two are within twofold. A capture is inverted if it releases more than the final charge's relaxation energy. Light's energies are vertical ones, between the level and that band's edge. They're given where they lie in the gap and both charges keep the carrier on the defect, and don't show that it glows. A width is at half height, for a Gaussian. It takes one vibration along the line for all those in the cell, and so is narrower than they would give wherever soft and stiff ones both take part. A cross-section is for direct capture by many phonons alone, into one final structure, and is the coefficient over √(3kT/m), with the density-of-states mass. It leaves out capture through excited or hydrogen-like states, other vibrations, Auger capture and light, so a real one can be far larger. The carrier is taken to be in its band, though many oxides trap holes by themselves. A host's atom between the sites, with an empty site beside it, has sometimes just swung aside by about 1 Å, with its bonds whole. A small v is a vacancy.", "band_gap_eV": {"HSE06": 3.14, "DD-r²SCAN": 3.5, "HISS": 3.68, "r²SCAN": 2.61}, "level_above_valence_band_eV": {"HSE06": 2.6, "DD-r²SCAN": 2.69, "HISS": 3.0, "r²SCAN": 2.1}, "distance_between_the_minima_u½Å": {"HSE06": 1.3, "DD-r²SCAN": 1.41, "HISS": 1.43, "r²SCAN": 1.29}, "longest_move_of_an_atom_Å": {"HSE06": 0.2, "DD-r²SCAN": 0.22, "HISS": 0.23, "r²SCAN": 0.2}, "part_of_each_relaxation_energy_from_ions_beyond_the_cell_eV": 0.09, "states": [{"charge": 2, "net_spin_μB": 0, "structure_in_HSE06": "One Ge lies 0.31 Å from a 4-fold site of Si, with 3 C at 1.91 Å and 1 S at 2.26 Å. One S lies on a 4-fold site of C, with 3 Si at 2.17 Å and 1 Ge at 2.26 Å. Those two atoms are 2.26 Å apart.", "relaxation_energy_eV": {"HSE06": 0.61, "DD-r²SCAN": 0.74, "HISS": 0.78, "r²SCAN": 0.61}, "phonon_energy_meV": {"HSE06": 52, "DD-r²SCAN": 54, "HISS": 55, "r²SCAN": 52}, "Huang_Rhys_factor": {"HSE06": 11.0, "DD-r²SCAN": 13.0, "HISS": 13.0, "r²SCAN": 11.0}}, {"charge": 1, "net_spin_μB": 1, "structure_in_HSE06": "One Ge lies on a 4-fold site of Si, with 3 C at 1.91 Å and 1 S at 2.24 Å. One S lies on a 4-fold site of C, with 3 Si at 2.16 to 2.31 Å and 1 Ge at 2.24 Å. Those two atoms are 2.24 Å apart.", "relaxation_is_a_rough_one_from_an_extended_curve_in": "HSE06, DD-r²SCAN, HISS and r²SCAN", "relaxation_energy_eV": {"HSE06": 0.26, "DD-r²SCAN": 0.43, "HISS": 0.39, "r²SCAN": 0.29}, "phonon_energy_meV": {"HSE06": 38, "DD-r²SCAN": 45, "HISS": 45, "r²SCAN": 40}, "Huang_Rhys_factor": {"HSE06": 5.2, "DD-r²SCAN": 8.3, "HISS": 7.5, "r²SCAN": 5.8}}], "electron_capture": {"reaction": "Ge_Si–S_C(+2) + e⁻ → Ge_Si–S_C(+1)", "centre": "attractive", "energy_released_eV": {"HSE06": 0.54, "DD-r²SCAN": 0.81, "HISS": 0.68, "r²SCAN": 0.51}, "barrier_rests_on_an_extended_curve_in": "HSE06, DD-r²SCAN, HISS and r²SCAN", "barrier_on_the_curves_eV": {"HISS": 0.09, "r²SCAN": 0.06}, "Marcus's_barrier_eV": {"DD-r²SCAN": 0.02, "HISS": 0.0}, "absorbed_light_that_frees_the_carrier_eV": {"HSE06": 1.15, "DD-r²SCAN": 1.56, "HISS": 1.46, "r²SCAN": 1.12}, "doubts_on_the_cross_section": "A value over 1.2e-13 cm² passes what s-wave scattering allows at 300 K, so it only shows that the capture is very fast.", "direct_multiphonon_cross_section_at_300_K_cm²": {"HSE06": 1.7e-13, "DD-r²SCAN": 1.1e-13, "HISS": 2.4e-13, "r²SCAN": 3.3e-13}, "its_range_among_the_hybrids_in_decades": 0.3, "in_HSE06": {"coupling_eV_per_u½Å": 0.11, "coupling_taken_at": "Ge_Si–S_C(+1)", "Sommerfeld_factor_at_300_K": 19.0, "coefficient_at_300_K_cm³_per_s": 3.3e-06, "cross_section_cm²": {"150 K": 3e-13, "450 K": 1.3e-13}, "its_activation_energy_near_300_K_eV": -0.02}}, "hole_capture": {"reaction": "Ge_Si–S_C(+1) + h⁺ → Ge_Si–S_C(+2)", "centre": "repulsive", "energy_released_eV": {"HSE06": 2.6, "DD-r²SCAN": 2.69, "HISS": 3.0, "r²SCAN": 2.1}, "Marcus's_barrier_eV": {"DD-r²SCAN": 1.89, "HISS": 2.48}, "emitted_light_eV": {"HSE06": 1.99, "DD-r²SCAN": 1.95, "HISS": 2.22, "r²SCAN": 1.49}, "its_width_at_0_K_eV": {"HSE06": 0.49, "DD-r²SCAN": 0.52, "HISS": 0.54, "r²SCAN": 0.49}, "doubts_on_the_cross_section": "In HSE06 the capture releases over three times its relaxation energy, where one vibration gives far too little, and other routes usually take over.", "direct_multiphonon_cross_section_at_300_K_cm²": {"HSE06": "under 1e-24", "DD-r²SCAN": "under 1e-24", "HISS": "under 1e-24", "r²SCAN": "under 1e-24"}, "in_HSE06": {"coupling_eV_per_u½Å": 0.0083, "coupling_taken_at": "Ge_Si–S_C(+1)", "Sommerfeld_factor_at_300_K": 0.0028}}, "agreement_between_methods": {"the_level_lies": {"in the gap's upper half": "HSE06, DD-r²SCAN, HISS and r²SCAN"}, "the_lower_barrier_on_the_curves_is": {"the electron's": "HSE06, DD-r²SCAN, HISS and r²SCAN"}, "the_electron's_capture_is": {"inverted": "HSE06, DD-r²SCAN, HISS and r²SCAN"}, "the_hole's_capture_is": {"inverted": "HSE06, DD-r²SCAN, HISS and r²SCAN"}, "range_of_λ_among_the_hybrids_as_percent_of_its_mean": 29}, "atoms_in_HSE06": {"orbital_that_takes_the_carrier": "By Löwdin's projections at x = 0.5 and one k-point, which can make like atoms differ, it has 19% on Si1 (mostly p), and 25% on the half of the atoms that is furthest from the defect.", "bonds_and_near_distances_that_change_most_Å_from_+2_to_+1": ["Si1–S1 2.172 → 2.312", "Si6–C5 1.875 → 1.903", "Si7–C6 1.864 → 1.891", "Si8–C7 1.863 → 1.889", "Si5–C4 1.898 → 1.874", "Si4–C4 1.897 → 1.874"], "columns": "atom | place at x = 0, in Å from the defect's middle | move to x = 1, in Å | moments at x = 0 and 1, in μB | Bader charges likewise", "nearest_atoms": ["Ge1 | 0.00 0.00 -1.13 | 0.00 0.00 0.04 | 0.00 0.00 | 1.58 1.58", "C1 | 0.00 1.87 -1.50 | 0.00 0.00 0.00 | 0.00 0.00 | -2.50 -2.51", "C2 | 1.62 -0.93 -1.50 | 0.00 0.00 0.00 | 0.00 0.00 | -2.50 -2.51", "C3 | -1.62 -0.93 -1.50 | 0.00 0.00 0.00 | 0.00 0.00 | -2.50 -2.51", "Si1 | 0.00 2.06 1.81 | 0.00 0.19 0.07 | 0.00 0.21 | 2.85 2.55", "Si2 | 1.79 -1.03 1.81 | -0.02 0.01 -0.01 | 0.00 0.01 | 2.85 2.85", "Si3 | -1.79 -1.03 1.81 | 0.02 0.01 -0.01 | 0.00 0.01 | 2.85 2.85", "C4 | 0.00 1.80 3.63 | 0.00 -0.03 0.03 | 0.00 0.03 | -2.85 -2.91", "Si4 | -1.55 0.90 4.23 | 0.01 -0.01 0.00 | 0.00 0.02 | 2.86 2.86", "Si5 | 1.56 0.90 4.24 | -0.01 -0.01 0.00 | 0.00 0.02 | 2.86 2.86", "Si6 | 0.00 3.59 4.26 | 0.00 -0.01 -0.04 | 0.00 0.07 | 2.86 2.83", "Si7 | -1.55 4.48 1.71 | 0.03 -0.02 0.01 | 0.00 0.06 | 2.87 2.84", "Si8 | 1.55 4.49 1.70 | -0.02 -0.02 0.01 | 0.00 0.06 | 2.87 2.85", "C5 | 0.00 3.56 6.13 | 0.00 0.00 -0.01 | 0.00 0.01 | -2.85 -2.85", "C6 | -3.08 5.33 1.07 | 0.01 0.00 0.00 | 0.00 0.01 | -2.86 -2.86", "C7 | 3.08 5.34 1.07 | -0.01 0.00 0.00 | 0.00 0.01 | -2.85 -2.85"]}, "curves_in_HSE06": {"columns": "x | Q in u½Å | the cell's energy in eV above its own minimum, of Ge_Si–S_C(+2) | of Ge_Si–S_C(+1). Brackets mark a point that the curve leaves out, as one charge's electrons are changing their state there or before it, and a dash one that wasn't obtained.", "points": ["-2.05 | -2.66 | 2.617 | (2.741)", "-1.54 | -1.99 | 1.414 | (1.567)", "-1.03 | -1.33 | 0.612 | (0.785)", "-0.51 | -0.66 | 0.147 | (0.326)", "0.00 | 0.00 | 0.000 | (0.140)", "0.25 | 0.32 | 0.034 | 0.096", "0.50 | 0.65 | 0.133 | 0.054", "0.75 | 0.97 | 0.296 | 0.016", "1.00 | 1.30 | 0.520 | 0.000", "1.77 | 2.29 | 1.575 | 0.227", "2.21 | 2.87 | 2.438 | 0.625", "2.75 | 3.57 | 3.720 | 1.418", "3.29 | 4.27 | 5.315 | 2.617"]}, "host_crystal": {"primitive_cell_Å": ["3.0779 0.0000 0.0000", "-1.5390 2.6655 0.0000", "0.0000 0.0000 10.0772"], "supercell_matrix": [[0, 4, 0], [2, -1, -1], [-5, -2, 0]], "nearest_image_Å": 12.3, "means_over_directions_in_r²SCAN": {"optical_permittivity": 6.64, "static_permittivity": 10.0, "mean_longitudinal_optical_phonon_meV": 121}, "masses_of_one_band_and_valley_in_HSE06": {"electron": {"density_of_states": 0.35, "harmonic_mean": 0.34}, "hole": {"density_of_states": 1.6, "harmonic_mean": 0.68}}}, "notes_on_the_results": {"notes_with_values_in_HSE06_unless_they_name_another_method": ["In the search for starts this pair at +2 and +1 lay above its separated parts at every Fermi level, so there it isn't bound, and would last only while they can't move."]}, "run_times": ["HSE06 relaxation and search for lower electronic states in our DFT code, 3 runs (160 atoms): 20 to 27 s each on one H100.", "HSE06 in our DFT code: both charges' relaxations, the points of both curves, and the searches for lower electronic states (160 atoms): 199 s on one H100.", "HSE06 relaxation of the perfect supercell, and band edges in the primitive cell, in our DFT code (160 atoms): 12 s on one H200.", "HSE06 electron–phonon couplings with the band edges in our DFT code (160 atoms): 68 s on one H100.", "DD-r²SCAN in our DFT code: both charges' relaxations, the points of both curves, and the searches for lower electronic states (160 atoms): 209 s on one H100.", "DD-r²SCAN relaxation of the perfect supercell, and band edges in the primitive cell, in our DFT code (160 atoms): 15 s on one H100.", "HISS in our DFT code: both charges' relaxations, the points of both curves, and the searches for lower electronic states (160 atoms): 205 s on one H100.", "HISS relaxation of the perfect supercell, and band edges in the primitive cell, in our DFT code (160 atoms): 33 s on one H200.", "r²SCAN in our DFT code: both charges' relaxations, the points of both curves, and the searches for lower electronic states (160 atoms): 895 s on 32 vCPUs (AMD EPYC 9755).", "r²SCAN relaxation of the perfect supercell, and band edges in the primitive cell, in our DFT code (160 atoms): 17 s on 32 vCPUs (AMD EPYC)."]}